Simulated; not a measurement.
{"formula": "SnSbSe3", "space_group": "P2_1/m", "property": "Bader charges", "method": {"name": "r²SCAN+rVV10, with Bader's analysis of the density", "program": "our DFT code", "known_error": "In our tests on over 100 crystals, our DFT code's and VASP's mean charges of an element differed by 0.01 e in the median, and by about 0.3 e at most, in perchlorates, where our DFT code's match a calculation with all the electrons."}, "notes": ["Sites are numbered by element in the order of the structure's list, and are given only where an element's atoms differ by 0.05 e or more.", "A Bader charge is not an oxidation state: in a salt it's usually smaller, and in an alloy it also counts how the atoms share the space.", "Our own script averages the atoms' charges, and gives any maximum of the density on a bond between two like atoms of a non-metal or metalloid to those atoms.", "Electrons between the atoms, as in an electride, count as an atom's unless the density has a maximum there.", "The values leave out spin–orbit coupling."], "caution": "The crystal's structure or ground state is in some doubt; see the notes after the results.", "values": {"mean_charges_e": {"Sn": 1.07, "Sb": 0.97, "Se": -0.68}, "charges_of_unlike_sites_e": {"Se1": -0.64, "Se2": -0.61, "Se3": -0.79}, "mean_basin_volumes_Å3": {"Sn": 20.2, "Sb": 22.1, "Se": 30.4}}, "structure": {"cell": {"a": 6.93, "b": 3.993, "c": 9.661, "beta": 90.39}, "sites": [["Sn", "2e", 0.0813, 0.25, 0.1878], ["Sb", "2e", 0.4135, 0.25, 0.8027], ["Se", "2e", 0.0792, 0.25, 0.6496], ["Se", "2e", 0.4161, 0.25, 0.3517], ["Se", "2e", 0.7504, 0.25, 0.9983]], "relaxed_in": "r²SCAN+rVV10", "starting_structure": "a calculated one from the Alexandria database"}, "ground_state": {"method": "r²SCAN+rVV10", "program": "our DFT code", "energy_above_hull_meV_per_atom": 45, "magnetic_order": "none"}, "notes_on_the_results": {"notes": ["The remaining notes are on the crystal's structure and ground state.", "Learned potentials relaxed some other structures of this formula and put them higher, and DFT didn't calculate them, so one may still be lower."]}, "run_times": {"this_property": ["Our DFT code, r²SCAN+rVV10 single point with Bader charges (10 atoms, 336 k-points): 21 s on 16 vCPUs (Intel Xeon)."]}}